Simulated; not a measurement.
{"formula": "NiCr5O9", "space_group": "P-3", "property": "relaxed structure and formation energy", "method": {"name": "r²SCAN+U (U = 2.4 eV on Ni and 1 eV on Cr)", "program": "dft", "known_error": "On oxides and halides with a U in our tests, it missed measured formation enthalpies by 0.03 eV per atom and volumes by 1% on average. Its competing phases and elements may have used any of our builds. Put on one zero, their energies agreed within 0.13 meV per atom in nine of ten, but about one magnetic run in fifty ended in another state."}, "notes": ["A learned potential took the relaxation's first steps, and DFT finished it. No distortion of lower symmetry was looked for, except any that an order of spins or orbitals brings, so the crystal may be unstable against one.", "The hull is built from a list of measured and predicted phases of these elements, in the same method. Most of those were relaxed by a learned potential and then loosely by DFT, which in a few left the potential's cell as it was.", "The energies of the metals with a U, and of O₂, F₂ and Cl₂, each have a shift that is fitted to measured formation enthalpies.", "A label such as Cr1 counts that element's sites, in the structure's order.", "The formation energy is relative to Ni's fitted energy, Cr's fitted energy and O₂'s fitted energy.", "Our list of phases has no other structure of this formula, so none was compared.", "A non-collinear magnetic order, of which none was calculated, may be lower.", "In our tests on oxides, the gap in r²SCAN with a U missed measured ones by 0.5 eV on average, and was about as often too wide as too narrow.", "r²SCAN+U can choose the wrong magnetic order, or give one to a crystal that really has none."], "caution": "Some of these results are doubtful; see the notes after them.", "structure": {"cell": {"a": 4.961, "c": 13.616}, "sites": [["Ni", "2d", "1/3", "2/3", 0.0208], ["Cr", "2c", 0, 0, 0.1489], ["Cr", "2c", 0, 0, 0.3472], ["Cr", "2d", "1/3", "2/3", 0.3185], ["Cr", "2d", "1/3", "2/3", 0.5141], ["Cr", "2d", "1/3", "2/3", 0.822], ["O", "6g", 0.0007, 0.3039, 0.7502], ["O", "6g", 0.0305, 0.6835, 0.9123], ["O", "6g", 0.0274, 0.3612, 0.4164]], "relaxed_in": "r²SCAN+U (U = 2.4 eV on Ni and 1 eV on Cr)", "before_relaxation": {"source": "a calculated one from the Open Quantum Materials Database", "space_group": "P-3", "cell": {"a": 5.02, "c": 13.605}, "sites": [["Ni", "2d", "1/3", "2/3", 0.018], ["Cr", "2c", 0, 0, 0.1466], ["Cr", "2c", 0, 0, 0.3484], ["Cr", "2d", "1/3", "2/3", 0.3157], ["Cr", "2d", "1/3", "2/3", 0.5163], ["Cr", "2d", "1/3", "2/3", 0.821], ["O", "6g", 0.0011, 0.3024, 0.7508], ["O", "6g", 0.0307, 0.673, 0.9149], ["O", "6g", 0.0321, 0.3649, 0.4162]]}}, "values": {"formation_energy_eV_per_atom": -2.145, "energy_above_hull_meV_per_atom": 20, "band_gap_eV": 0.25, "gap_is_direct": false, "least_direct_gap_eV": 0.3, "density_g_per_cm3": 5.29, "volume_Å3_per_atom": 9.67, "magnetic_order": "antiferromagnetic", "kind_of_order_is_decided_in_this_method": true, "net_moment_μB_per_formula_unit": 0.0, "dimensions_of_bonding": 3, "is_polar": false, "nearest_neighbours_Å": {"Cr–O": 1.85, "Ni–O": 1.99}, "neighbours": {"Ni": "6 O (3 at 1.99 and 3 at 2.14 Å) [NiO₆ octahedron, angles 78 to 101°]", "Cr1": "6 O (3 at 1.85 and 3 at 2.04 Å) [CrO₆ octahedron, uneven bonds, angles 80 to 101°]", "Cr2, Cr3, Cr4 and Cr5": "6 O at 1.97 to 2.02 Å [CrO₆ octahedron, angles 81 to 99°]", "O1 and O3": "4 Cr at 1.97 to 2.04 Å", "O2": "2 Cr at 1.85 and 1.98 Å and 2 Ni at 1.99 and 2.14 Å"}, "shortest_distances_of_other_pairs_Å": {"Cr–Cr": 2.66, "Ni–Cr": 2.71, "Ni–Ni": 2.92}, "lowest_mixture_of_other_formulas": [{"formula": "Cr2O3", "space_group": "R-3c", "share_of_atoms": 0.778, "formation_energy_eV_per_atom": -2.375, "structure_is_from": "the Materials Project"}, {"formula": "NiCrO4", "space_group": "Cmcm", "share_of_atoms": 0.133, "formation_energy_eV_per_atom": -1.564, "structure_is_from": "the Materials Project"}, {"formula": "NiO", "space_group": "Fm-3m", "share_of_atoms": 0.089, "formation_energy_eV_per_atom": -1.234, "structure_is_from": "the Materials Project"}], "energy_above_that_mixture_meV_per_atom": 20}, "notes_on_the_results": {"notes": ["Through its 6 O, Ni shares a face with 1 Cr, edges with 3 Ni, and corners with 9 Cr. Through its 6 O, Cr1 shares a face with 1 Cr, edges with 3 Cr, and corners with 6 Ni and 3 Cr (Cr–O–Cr 133°). Through their 6 O, Cr2 to Cr4 each share a face with 1 Cr, edges with 3 Cr, and corners with 9 Cr (Cr–O–Cr 121 to 134°). Through its 6 O, Cr5 shares a face with 1 Ni, edges with 3 Cr, and corners with 3 Ni and 6 Cr (Cr–O–Cr 121 to 134°).", "Occupations of the d shells' natural orbitals, out of 1 for each spin, with U = 1 eV on Cr and 2.4 eV on Ni: Ni, majority 1.00 × 3, 0.98 × 2 and minority 0.99 × 2, 0.98, 0.16 × 2; Cr1, majority 0.97 × 2, 0.47, 0.39 × 2 and minority 0.30 × 2, 0.16, 0.14 × 2; Cr2, majority 0.98 × 2, 0.97, 0.30 × 2 and minority 0.25 × 2, 0.10, 0.09 × 2; Cr3, majority 0.97 × 3, 0.32 × 2 and minority 0.23 × 2, 0.10, 0.09 × 2. Other sites are left out.", "The electrons with a U may settle in several states, and this is the lowest that a search found in this cell.", "The band gap is indirect, from a point near k = (0.22, 0.13, 0.35) to A. The least direct gap lies at Γ. Here k is in the reciprocal axes of the conventional cell."]}, "run_times": {"relaxation_and_ground_state": ["The learned potential PET-OMat, first guess at the structure, which DFT may not use (30 atoms): 10 s on 4 vCPUs (AMD EPYC).", "r²SCAN+U single point, 12 runs (30 atoms, spin-polarised): from 28 s (32 k-points, light settings) to 1.9 min (36 k-points) on 4 vCPUs (AMD EPYC), summing to 12 min.", "r²SCAN+U single point, 65 runs: from 12 s (30 atoms, 96 k-points, light settings) to 95 s (30 atoms, 96 k-points, spin-polarised, light settings) on 16 vCPUs (AMD EPYC), summing to 30 min.", "r²SCAN+U search for the lowest filling of the orbitals, 2 runs (30 atoms, 9 k-points, spin-polarised, light settings): 36 s to 5.5 min each on 4 vCPUs (AMD EPYC).", "r²SCAN+U relaxation, 7 runs (spin-polarised): from 38 s (30 atoms, 144 k-points, 6 steps) to 1.7 min (60 atoms, 75 k-points, 7 steps) on 16 vCPUs (AMD EPYC), summing to 8.4 min.", "r²SCAN+U single point, 3 runs (30 atoms, 96 k-points, spin-polarised, light settings): 46 to 50 s each on 16 vCPUs (AMD EPYC), summing to 2.4 min.", "r²SCAN+U single point with band energies, 2 runs (30 atoms, 144 k-points, spin-polarised): 43 s (bands at 29 k-points) and 68 s (bands at 99 k-points) on 16 vCPUs (AMD EPYC).", "Together these used 13 vCPU-hours."]}}